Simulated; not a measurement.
{"formula": "Sr2MnGaO5", "space_group": "Ima2", "property": "magnetocrystalline anisotropy and orbital moments", "method": {"name": "r²SCAN with spin–orbit coupling, in the projected form, by second variation, without the spins' canting", "program": "dft", "known_error": "Our tests hardly cover such a crystal, and so don't give its error. r²SCAN has no unique form for spins that can tilt. On 60 random magnets with small cells, in the DFT code but with older PAW data and coarser k-meshes, the spin–orbit part in its multicollinear form, which we trust less, differed from the projected form's by a median of 21%, and had the other sign for 6."}, "notes": ["These values belong to the calculated collinear order, which may well not be the real one, and another order would have others.", "In the calculated order, spins are opposed in all of the Mn–Mn pairs at 3.84 Å and in none at 5.35 Å. The real crystal's pattern can be another.", "None of the insulators with first-row d³ or high-spin d⁵ ions that we set against measurement had a measured anisotropy over 0.3 meV per magnetic atom. Where the calculated one was larger, PBE and r²SCAN have differed by as much as a factor of two or three.", "The anisotropy is for 0 K, and includes the dipolar energy. We haven't tested the orbital moments against measurements.", "An element's sites are numbered as they come in the structure.", "The remaining notes are on the crystal's structure and ground state.", "In our tests on oxides, the gap in r²SCAN with a U missed measured ones by 0.5 eV on average, and was about as often too wide as too narrow.", "r²SCAN+U can choose the wrong magnetic order, or give one to a crystal that really has none."], "caution": "Some of these results are doubtful; see the notes after them.", "structure": {"cell": {"a": 16.329, "b": 5.498, "c": 5.355}, "sites": [["Sr", "8c", 0.1121, 0.0135, 0], ["Mn", "4a", 0, 0, 0.4973], ["Ga", "4b", 0.25, 0.5695, 0.04], ["O", "4b", 0.25, 0.6222, 0.3882], ["O", "8c", 0.0049, 0.7484, 0.2483], ["O", "8c", 0.1457, 0.0422, 0.4804]], "relaxed_in": "r²SCAN+U (U = 1.7 eV on Mn)", "starting_structure": "a calculated one from the Materials Project"}, "values": {"anisotropy_constant_MJ_per_m3": 0.92, "anisotropy_energy_meV_per_magnetic_atom": 0.69, "easy_axis": "a", "direction_is_clear_of_the_known_error": null, "orbital_moments_μB": {"spins along a": {"Mn": -0.021}, "spins along b": {"Mn": -0.002}}}, "ground_state": {"method": "r²SCAN+U", "program": "dft", "energy_above_hull_meV_per_atom": 0, "magnetic_order": "antiferromagnetic"}, "notes_on_the_results": {"notes": ["These values may be far off, even in sign, since it is an insulator whose Mn has 4 of one spin's d orbitals, and none of the other's, over 80% full.", "Spin–orbit coupling is added to the collinear state by second variation. In r²SCAN the spin moments within atomic spheres are Mn ±3.17, O3 ±0.03 μB. This calculation leaves out the U, so its moments and gap differ from the ground state's. Without spin–orbit coupling, and on a rough k-mesh, the gap is about 1.1 eV.", "The easiest direction comes out as a. Spins along b cost 0.69 meV per magnetic atom more, and along c, the hardest, 0.69. The barrier between the first two is K = 0.92 MJ/m³.", "In meV per magnetic atom, the energy along b less that along a is made of +0.66 from spin–orbit coupling in second variation and +0.02 from the dipolar fields between the atoms (without a sample's shape). Half the change in each element's spin–orbit energy is Sr +0.00, Mn +0.68, Ga +0.00, O −0.02. That splits what two elements cause together equally between them, and would add up to the first part if second order were exact.", "Orbital moments are means over a site's atoms, projected on orthogonalised (Löwdin) atomic orbitals, in second variation, and positive where parallel to the atom's spin.", "The dipolar part is summed over the spin density of the run without spin–orbit coupling. It leaves out each atom's field on itself, taking an atom to be all the points that lie nearest to it. With touching spheres as the atoms, it would be +0.05 meV per magnetic atom, in place of +0.02.", "In its projected form, r²SCAN sees the spin density only along the direction that is being tested, so a tilt of the spins away from that direction has no exchange field. Symmetry lets the spins cant when they lie along some of these directions. The projected form leaves out the energy of that canting, which can exceed the whole anisotropy, and reverse its sign. Second variation in the multicollinear form, which includes canting but can also give an ion a false anisotropy, above all one of spin ½, would make the whole energy along b less that along a +0.66 meV per magnetic atom, in place of +0.69.", "The finest k-mesh has 480 points, with a smearing of 0.05 eV. The directions are compared by their free energies at that smearing. The PAW data and the cutoff, of 594 eV, are the defaults of the DFT code.", "The remaining notes are on the crystal's structure and ground state.", "The crystal's relaxation began in space group C2 with 18 atoms in the primitive cell, and ended within 0.03 Å of the higher symmetry of space group Ima2.", "Against the structure on which the magnetic orders were first compared, the lowest one's relaxation strains the crystal by up to 2.2% and shifts atoms by up to 0.06 Å."]}, "run_times": {"this_property": ["r²SCAN single point (18 atoms, 60 k-points, spin-polarised): 40 s on 4 vCPUs (Intel Xeon).", "NumPy and SciPy, dipolar sum over the spin density: 16 s on 4 vCPUs (Intel Xeon).", "r²SCAN single point with force-theorem magnetic anisotropy, continued from the converged state, 3 runs (18 atoms, 60 k-points, spin-polarised): from 1.7 min to 5.9 min (480-point k-mesh for the non-self-consistent bands) on 4 vCPUs (Intel Xeon), summing to 13 min.", "Together these used 58 vCPU-minutes."]}}